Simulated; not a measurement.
{"subject": "Segregation of Ru in place of Ir to the Σ3 (111)[1-10] symmetric tilt boundary of IrAl (CsCl type)", "series": ["Guests in place of Ir at the Σ3 (111)[1-10] symmetric tilt boundary of IrAl (CsCl type), in which the guest changes", "Ru in place of Ir at the grain boundaries of IrAl (CsCl type), in which the boundary changes"], "method": "Plane-wave PAW r²SCAN, at a cutoff of 570 eV, with no spin–orbit coupling, zero-point energy or entropy. The periodic cell has 128 sites and one guest for every 0.62 nm² of the boundary, 8.5 Å from its images. Its size is fixed, and its second boundary, whose atoms are held, is 14.5 Å away. The learned potential PET-MAD proposed forms at the boundary from 24 starts. r²SCAN relaxed 2 of those forms, mostly the likeliest to be lowest. The perfect crystal, in a cell of 128 sites, was searched likewise. Throughout, the perfect crystal included, the guest replaces one Ir atom. It may prefer another sort of site, which isn't compared here. A guest beside a vacancy wasn't tried, and a large one may lie lower there. Relaxations ran to 0.015 eV/Å, looser than the program's default, on 6 k-points with a Gaussian smearing of 0.25 eV. Each energy is a single point on 32 k-points, at a smearing of 0.15 eV, with a search for lower electronic states, extrapolated to no smearing. In those the program solves a few k-points and interpolates to the rest, which isn't its default, and the search's trials take a coarser mesh. The other cells' meshes are about as dense. The other methods are such single points on r²SCAN's lowest structures, scaled to their own volume of IrAl: PBEsol (360 eV, lengths × 0.9984) and RPBE (360 eV, lengths × 1.0128). Neighbours are an element's atoms up to 1.25 times as far as its nearest. A segregation energy is a form's energy less that of the guest's lowest form in the perfect crystal, so a negative one means that the boundary binds it. Whether the guest would dissolve or precipitate isn't tested.", "known_errors": "In our tests on 6 cases in conducting compounds, twice the area moved the lowest segregation energy by 0.03 eV on average (3% of the mean size, and at most 0.05 eV), and the change in the work of separation by 0.02 eV on average (2% of the mean size, and at most 0.03 eV). Harder searches on other potentials found a form over 0.05 eV lower, in the bulk or at the boundary, in 1 of 20 random cases, and on the faces in 1 of 20. The wider cells were of NiAl, RuAl and TiN, the searches were in those, ZrN and TaN, and neither had a silicide or an antisite. Perfect IrAl is barely stable against vacancies, and in r²SCAN slightly unstable. ", "lab_check": "Too few measurements could be compared to pass or fail our segregation energies in conducting compounds. Against the only one, a loosely measured free energy in NiAl, r²SCAN bound the guest too strongly, by 438% of the measured size.", "clean_boundary": {"method": "r²SCAN", "crystal": "CsCl type", "sigma": 3, "disorientation_deg": 60.0, "energy_J_m2": 1.556, "excess_volume_A": 0.63, "work_of_separation_J_m2": 3.53, "roomiest_hole_radius_A": 2.11, "roomiest_hole_radius_in_the_bulk_A": 1.67, "repeat_in_coincidence_cells": 1, "found_by": "A search of 949 trials on interatomic potentials, ranked by the learned PET-MAD, varied the grains' slide, the boundary's number of atoms and its repeat, at the crystal's composition. r²SCAN relaxed the lowest candidates, and this is the lowest of those that ended soundly, or the simplest that ties with it."}, "in_the_perfect_crystal": [{"form": "in place of Ir", "r²SCAN": {"site_without_the_guest": {"neighbours": "8 Al at a mean 2.59 Å and 6 Ir at a mean 2.99 Å", "Voronoi_volume_A3": 13.4}, "guest_to_neighbours_A": {"Al": [2.56, 2.56, 2.56, 2.56, 2.56, 2.56, 2.56, 2.56], "Ir": [3.01, 3.01, 3.01, 3.01, 3.01, 3.01]}, "guest_Voronoi_volume_A3": 13.1, "largest_move_of_the_host_A": 0.03, "guest_Bader_charge_e": -1.93}}], "at_the_boundary": [{"form": "in place of Ir, 3.0 Å from the plane (the tightest site)", "such_places_per_nm2": 12.88, "r²SCAN": {"site_without_the_guest": {"neighbours": "8 Al at a mean 2.65 Å and 6 Ir at a mean 2.97 Å", "Voronoi_volume_A3": 13.9}, "guest_to_neighbours_A": {"Al": [2.52, 2.56, 2.56, 2.56, 2.61, 2.61, 2.61, 2.89], "Ir": [2.98, 2.98, 2.98, 3.0, 3.0, 3.0]}, "guest_Voronoi_volume_A3": 13.6, "largest_move_of_the_host_A": 0.06, "guest_Bader_charge_e": -1.59, "segregation_energy_eV": 0.64}}, {"form": "in place of Ir, 1.3 Å from the plane (the roomiest site)", "such_places_per_nm2": 12.88, "r²SCAN": {"site_without_the_guest": {"neighbours": "7 Al at a mean 2.62 Å and 4 Ir at a mean 2.87 Å", "Voronoi_volume_A3": 14.3}, "guest_to_neighbours_A": {"Ir": [2.5, 2.98, 2.98, 2.98], "Al": [2.51, 2.54, 2.54, 2.54, 2.76, 2.77, 2.77]}, "guest_Voronoi_volume_A3": 14.3, "largest_move_of_the_host_A": 0.04, "guest_Bader_charge_e": -1.95, "segregation_energy_eV": 0.99}}], "lowest_form": {"segregation_energy_eV": {"r²SCAN": 0.64, "PBEsol": 0.61, "RPBE": 0.56}, "agreement": "The methods agree on the sign. In r²SCAN, PBEsol and RPBE the guest prefers the bulk. They span 0.08 eV, or 12% of the largest."}, "cohesion": {"method": "The cell is parted at the weakest cut that was found for the clean boundary (others may be as weak) by 13 Å of vacuum, with a dipole correction, and relaxed. The change in the work of separation is the guest's energy on the faces less that in its lowest form at the boundary (Rice and Wang's measure), so a positive one strengthens it and a negative one embrittles it. This is ideal brittle parting, with no plasticity, and it matters only as far as the guest gathers there. r²SCAN relaxed 3 of the potential's forms on the faces.", "lab_check": "Too few measurements could be compared to pass or fail our changes to cohesion in conducting compounds. r²SCAN had the right sign for 0 of 2 guests that mechanical tests find to strengthen NiAl's boundaries, or for 2 of 2 with the guest left where the cut finds it. No other compound was checked.", "doubts": ["Some of these results are doubtful; see the notes after them."], "with_the_guest_in_its_lowest_form_on_or_just_under_either_face": {"form": "in place of Ir, 1.6 Å beneath the outermost plane of a face that ends in Ir", "r²SCAN": {"site_without_the_guest": {"neighbours": "7 Al at a mean 2.59 Å and 6 Ir at a mean 2.94 Å", "Voronoi_volume_A3": 14.7}, "guest_to_neighbours_A": {"Al": [2.49, 2.56, 2.56, 2.56, 2.61, 2.61, 2.61], "Ir": [2.92, 2.92, 2.92, 2.99, 2.99, 2.99]}, "guest_Voronoi_volume_A3": 14.6, "largest_move_of_the_host_A": 0.03, "guest_Bader_charge_e": -1.35, "change_in_work_function_eV": 0.01, "segregation_energy_eV": 0.76}, "change_in_work_of_separation_eV_per_guest": {"r²SCAN": 0.13, "PBEsol": 0.14, "RPBE": 0.13}, "at_this_coverage": {"r²SCAN": {"J_m2": 0.03, "percent_of_the_clean_work": 1.0}}, "agreement": "The methods agree on the sign. In r²SCAN, PBEsol and RPBE it raises the work of separation of the boundary. They span 0.01 eV, or 7% of the largest."}, "with_the_guest_left_where_that_cut_finds_it": "the same form", "notes_on_the_results": {"doubts": ["So its faces are metastable, and the value of a guest that disturbs them is unsure by up to about 0.3 eV."]}}, "structure": {"about": "The lowest form at the boundary, relaxed in r²SCAN, in Å, from the guest outwards. The boundary is normal to z.", "cell": [[8.467, 0.0, 0.0], [4.234, 7.333, 0.0], [0.0, 0.0, 28.918]], "atoms": "Ru 0.00 0.00 0.00; Al 0.00 0.00 -2.52; Al 2.09 1.21 -0.84; Al -2.10 1.21 -0.84; Al 0.00 -2.42 -0.84; Al -2.10 -1.21 0.96; Al 2.10 -1.21 0.96; Al 0.00 2.43 0.96; Al 0.01 0.00 2.89; Ir -2.14 1.24 1.67; Ir 0.00 -2.47 1.67; Ir 2.14 1.24 1.67; Ir 0.00 2.45 -1.73; Ir 2.12 -1.23 -1.73; Ir -2.12 -1.23 -1.73; Ir 2.12 1.22 -3.44; Ir 0.00 -2.45 -3.44; Ir -2.12 1.22 -3.44; Ir 2.12 3.67 -0.03; Ir 4.23 0.00 -0.03; Ir -2.11 1.22 4.23; Ir 0.00 -2.44 4.23; Ir 2.12 1.22 4.23; Al 0.00 2.44 -4.29; Al 2.11 -1.22 -4.29; Al -2.12 -1.22 -4.29; Al 2.12 3.67 -2.55; Al 4.23 0.00 -2.55; Al -4.23 -2.44 -0.85; Al 4.23 2.44 0.95; Ir 0.00 0.00 -5.14; Al -4.22 -0.01 2.93; Al -2.12 -3.66 2.93; Ir -4.23 -2.44 1.64; Ir 4.23 2.44 -1.72; Al -2.11 -1.22 4.90; Al 0.00 2.44 4.90; Al 2.12 -1.22 4.90; Ir 0.00 0.00 5.92; Ir -4.23 -2.45 -3.45; Ir -4.23 -2.44 4.23; Al 4.23 2.44 -4.29; Al 2.11 1.22 -6.03; Al -2.12 1.22 -6.03; Al 0.00 -2.45 -6.03; Ir 2.12 3.66 -5.15; Ir 4.23 0.00 -5.15; Al 4.24 2.44 4.89; Al -2.11 1.22 6.73; Al 2.12 1.22 6.73; Al 0.00 -2.44 6.73; Ir -4.23 0.00 5.91; Ir -2.12 3.66 5.91; Ir 2.12 3.66 5.91; Ir 0.00 2.44 -6.86; Ir 2.11 -1.22 -6.86; Ir -2.12 -1.22 -6.86; Ir 6.35 3.67 -0.03; Al 0.00 0.00 -7.73; Al 6.35 3.67 -2.55; Al -4.24 -2.45 -6.03; Al -6.33 -3.66 2.93; Ir -2.12 -1.22 7.60; Ir 0.00 2.44 7.60; Ir 2.12 -1.22 7.60; Al -4.23 -2.45 6.72; Ir 4.23 2.44 -6.86; Al 0.00 0.00 8.43; Al 2.11 3.66 -7.73; Al 4.23 0.00 -7.73; Ir 2.11 1.22 -8.55; Ir -2.12 1.22 -8.55; Ir 0.00 -2.45 -8.55; Ir 6.35 3.66 -5.15; Ir 4.24 2.44 7.60; Al -2.12 3.66 8.43; Al -4.23 0.00 8.43; Al 2.12 3.66 8.43; Ir -2.12 1.22 9.32; Ir 2.12 1.22 9.32; Ir 0.00 -2.45 9.32; Ir -4.24 -2.45 -8.55; Al 0.00 2.44 -9.56; Al 2.11 -1.23 -9.56; Al -2.12 -1.23 -9.56; Ir 0.00 0.00 -10.23; Al 0.00 2.44 10.17; Al -2.12 -1.22 10.17; Al 2.12 -1.22 10.17; Ir -4.23 -2.45 9.32; Al 6.35 3.66 -7.73; Al 4.23 2.44 -9.56; Ir 0.00 0.00 11.02; Ir 2.11 3.66 -10.23; Ir 4.23 0.00 -10.23; Al 4.23 2.44 10.17; Al 2.11 1.22 -11.52; Al -2.12 1.22 -11.52; Al 0.00 -2.45 -11.52; Ir 2.12 3.66 11.02; Ir -2.12 3.66 11.02; Ir -4.23 0.00 11.02; Al 2.12 1.22 11.91; Al -2.12 1.22 11.91; Al 0.00 -2.45 11.91; Al -4.24 -2.45 -11.52; Ir 6.35 3.66 -10.23; Ir 0.00 0.00 -12.81; Al -4.23 -2.45 11.91; Ir 0.00 2.44 12.74; Ir 2.12 -1.22 12.74; Ir -2.12 -1.22 12.74; Ir 2.11 3.66 -12.81; Ir 4.23 0.00 -12.81; Al 0.00 0.00 13.62; Ir 4.23 2.44 12.74; Al 0.00 2.44 -13.48; Al 2.11 -1.23 -13.48; Al -2.12 -1.23 -13.48; Al 2.12 3.66 13.62; Al 4.23 0.00 13.62; Al 4.23 2.44 -13.48; Ir 2.11 1.22 14.43; Ir -2.12 1.22 14.43; Ir 0.00 -2.45 14.43; Ir 6.35 3.66 -12.81; Ir -4.24 -2.45 14.43; Al 6.35 3.66 13.62"}, "run_times": ["relaxations with the learned potential PET-MAD, which propose the guest's sites, 3 runs (128 atoms): 59 to 106 s each on 16 vCPUs (AMD EPYC, Intel Xeon).", "r²SCAN relaxation, 6 runs (128 atoms): 139 to 709 s each on 8 vCPUs (AMD EPYC, Intel Xeon).", "r²SCAN single point, with a search for lower electronic states, in the DFT code, 2 runs (128 atoms): 34 to 38 s each on one H200.", "r²SCAN single point, with a search for lower electronic states, in the DFT code, 5 runs (128 atoms): 298 to 2,033 s each on 16 vCPUs (AMD EPYC, Intel Xeon).", "PBEsol stresses of the perfect crystal, for its lattice, in the DFT code (2 atoms): 8 s on 16 vCPUs (AMD EPYC).", "PBEsol single point, with a search for lower electronic states, in the DFT code, 4 runs (128 atoms): 130 to 304 s each on 16 vCPUs (AMD EPYC, Intel Xeon).", "RPBE stresses of the perfect crystal, for its lattice, in the DFT code (2 atoms): 8 s on 16 vCPUs (AMD EPYC).", "RPBE single point, with a search for lower electronic states, in the DFT code, 4 runs (128 atoms): 102 to 181 s each on 16 vCPUs (AMD EPYC).", "r²SCAN relaxation (128 atoms): 13 s on one H100.", "r²SCAN relaxation, 4 runs (128 atoms): 235 to 354 s each on 16 vCPUs (AMD EPYC, Intel Xeon).", "r²SCAN single point, with a search for lower electronic states, in the DFT code (128 atoms): 57 s on one H100.", "PBEsol single point, with a search for lower electronic states, in the DFT code (128 atoms): 25 s on one H100.", "PBEsol single point, with a search for lower electronic states, in the DFT code (128 atoms): 21 s on one H200.", "RPBE single point, with a search for lower electronic states, in the DFT code (128 atoms): 29 s on one H100.", "RPBE single point, with a search for lower electronic states, in the DFT code (128 atoms): 21 s on one H200."]}